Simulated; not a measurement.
{"formula": "Ni2GeSe3", "space_group": "Imm2", "property": "magnetic ground state among collinear orders", "method": {"name": "r²SCAN", "program": "dft", "known_error": "On metals of V to Ni other than oxides and halides in our tests, it told rightly whether a magnet has a net moment or is an antiferromagnet in 82 of 96, made strong magnets' net moments 14% too large on average, and gave moments to 13 of 22 that have no magnetic order. Its competing phases and elements may have used any of our builds. Put on one zero, their energies agreed within 0.13 meV per atom in nine of ten, but about one magnetic run in fifty ended in another state."}, "notes": ["The moments are spins alone, and a site's is that within a sphere whose radius is about 0.4 of its atom's shortest bond.", "Plain r²SCAN's moments in the antiferromagnetic metals that we tested were about right where the measured ones are large, but 1 to 2 μB too high where those are about 2 μB or less. Plain r²SCAN also gives moments, small or large, to many metals that have no magnetic order.", "Without a U, r²SCAN can turn an insulating sulfide or selenide with moments into a metal, as r²SCAN did GaV₄S₈ in our tests, though most such metals had no gap in HSE06 either."], "caution": "Some of these results are doubtful; see the notes after them.", "values": {"magnetic_order": "antiferromagnetic", "kind_of_order_is_decided_in_this_method": false, "net_moment_μB_per_formula_unit": 0.0, "site_moments_μB": {"Ni": [0.39, -0.39]}, "list_of_orders": [{"order": "the ground state's order (spins opposed in none of the Ni–Ni pairs at 3.82 Å and 4/5 at 3.87 Å)", "energy_meV_per_magnetic_atom": -1.2}, {"order": "no moments", "energy_meV_per_magnetic_atom": 0}]}, "structure": {"cell": {"a": 3.846, "b": 11.54, "c": 5.512}, "sites": [["Ni", "4d", 0, 0.3344, 0], ["Ge", "2a", 0, 0, 0.0327], ["Se", "2b", 0, 0.5, 0.2327], ["Se", "4d", 0, 0.1814, 0.2719]], "relaxed_in": "r²SCAN", "starting_structure": "a calculated one from the Alexandria database"}, "ground_state": {"method": "r²SCAN", "program": "dft", "energy_above_hull_meV_per_atom": 137}, "notes_on_the_results": {"notes": ["By their coarse meshes of k-points, the list's energies can be several meV off.", "The magnetic order is undecided, since the lowest states are too close to rank with confidence. The values are for one of them. Spins are parallel out to 3.85 Å, and opposed in all of the Ni–Ni pairs at 3.88 Å and in none at 5.42 Å. The spins form alternating (001) layers, 2.8 Å apart. Only some starts reach its moments, and DFT often gives such a metal moments that the real one lacks, so this one's may not be real.", "This is the lowest state found from 11 collinear starts. The list's distances and energies, per Ni, are from rougher runs with fewer k-points, on the structure relaxed from parallel spins. With the two compared states relaxed and with the full k-points, this state lies 2.8 meV per Ni below the state without moments."]}}